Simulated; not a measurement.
{"formula": "SbTe2Se6", "space_group": "C2/m", "property": "Bader charges", "method": {"name": "r²SCAN+rVV10, with Bader's analysis of the density", "program": "our DFT code", "known_error": "In our tests on over 100 crystals, our DFT code's and VASP's mean charges of an element differed by 0.01 e in the median, and by about 0.3 e at most, in perchlorates, where our DFT code's match a calculation with all the electrons."}, "notes": ["Sites are numbered by element in the order of the structure's list, and are given only where an element's atoms differ by 0.05 e or more.", "A Bader charge is not an oxidation state: in a salt it's usually smaller, and in an alloy it also counts how the atoms share the space.", "Our own script averages the atoms' charges, and gives any maximum of the density on a bond between two like atoms of a non-metal or metalloid to those atoms.", "Electrons between the atoms, as in an electride, count as an atom's unless the density has a maximum there.", "The values leave out spin–orbit coupling."], "values": {"mean_charges_e": {"Sb": 1.07, "Te": 0.88, "Se": -0.47}, "charges_of_unlike_sites_e": {"Se1": -0.48, "Se2": -0.43, "Se3": -0.51}, "mean_basin_volumes_Å3": {"Sb": 20.2, "Te": 21.9, "Se": 30.4}}, "structure": {"cell": {"a": 16.924, "b": 3.878, "c": 7.674, "beta": 102.02}, "sites": [["Sb", "2a", 0, 0, 0], ["Te", "4i", 0.3335, 0, 0.6676], ["Se", "4i", 0.1696, 0, 0.0714], ["Se", "4i", 0.1643, 0, 0.598], ["Se", "4i", 0.496, 0, 0.2605]], "relaxed_in": "r²SCAN+rVV10", "starting_structure": "a calculated one from the Alexandria database"}, "ground_state": {"method": "r²SCAN+rVV10", "program": "our DFT code", "energy_above_hull_meV_per_atom": 35, "magnetic_order": "none"}, "run_times": {"this_property": ["Our DFT code, r²SCAN+rVV10 single point with Bader charges (9 atoms, 392 k-points): 22 s on 16 vCPUs (AMD EPYC)."]}}